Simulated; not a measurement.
{"formula": "NaTlS2", "space_group": "R-3m", "property": "phonon spectrum", "method": {"name": "harmonic phonons by finite displacements in r²SCAN", "program": "The DFT code for the forces and phonopy 4.13 for the interpolation, with our own scripts for the force constants and sums", "known_error": "In our tests of r²SCAN on insulators without moments, the highest optical frequency at Γ, without any longitudinal shift, was typically 1.3% from the measured one (91 crystals) and the entropy at 298 K 1.2% (62), with nine in ten within about 6 and 4%, but one soft polar mode was 30% too low."}, "notes": ["The force constants are from frozen waves at 8 distinct wavevectors, on a superlattice that is at least 15 Å across.", "The LO–TO splitting is from Born charges and ε∞ found by perturbation theory with r²SCAN.", "The optical frequencies at Γ are without the shift of the longitudinal modes.", "The sums over the modes are given whether or not the crystal survives to each temperature, and leave out anharmonicity and thermal expansion.", "An instability between the calculated wavevectors could be missed, as could a weak one to a uniform strain.", "The Debye temperature is that of a Debye spectrum with the same mean frequency, and can lie far from the usual one, which rests on the sound waves.", "The dispersion's lines are in the reciprocal axes of the conventional cell, and run from Γ up to the wave that doubles the primitive cell. A point with * is interpolated, which is least sure for the lowest branches, and can make a real mode imaginary. At ζ = 0 the longitudinal modes have their shift for that direction.", "Wavevectors q are in the reciprocal axes of the conventional cell.", "The vibrations are calculated without spin–orbit coupling, which can shift them with such heavy atoms."], "caution": "The crystal's structure or ground state is in some doubt; see the notes after the results.", "structure": {"cell": {"a": 3.922, "c": 20.023}, "sites": [["Na", "3a", 0, 0, 0], ["Tl", "3b", 0, 0, 0.5], ["S", "6c", 0, 0, 0.2426]], "relaxed_in": "r²SCAN", "starting_structure": "a calculated one from the Open Quantum Materials Database"}, "values": {"has_imaginary_modes": false, "highest_frequency_cm-1": 278, "optical_frequencies_at_gamma_cm-1": [103, 103, 105, 105, 154, 154, 168, 214, 263], "highest_longitudinal_frequency_at_gamma_cm-1": 274, "frequencies_at_zone_boundary_cm-1": {"q = (0, 0, 3/2)": [36, 36, 59, 79, 79, 139, 139, 140, 140, 181, 263, 278], "q = (0, 1/2, 1)": [46, 53, 90, 101, 122, 145, 168, 176, 198, 212, 253, 256], "q = (1/2, 0, 1/2)": [51, 56, 94, 108, 143, 148, 159, 186, 194, 220, 244, 257]}, "dispersion_cm-1": {"(ζ, 0, 0)": {"ζ = 0": [0, 0, 0, 103, 103, 105, 113, 154, 168, 214, 259, 263], "ζ = 3/8*": [49, 54, 90, 97, 146, 147, 154, 182, 183, 226, 248, 256], "ζ = 3/4": [41, 43, 70, 104, 118, 137, 163, 180, 185, 224, 242, 254], "ζ = 9/8*": [38, 41, 56, 82, 116, 136, 141, 153, 166, 191, 258, 267], "ζ = 3/2": [46, 53, 90, 101, 122, 145, 168, 176, 198, 212, 253, 256]}, "(ζ, ζ, 0)": {"ζ = 0": [0, 0, 0, 103, 103, 105, 113, 154, 168, 214, 259, 263], "ζ = 1/6*": [43, 55, 80, 114, 129, 146, 162, 168, 185, 224, 246, 256], "ζ = 1/4": [49, 68, 85, 128, 140, 150, 162, 196, 200, 235, 240, 249], "ζ = 1/3*": [51, 78, 78, 139, 148, 149, 178, 182, 204, 239, 245, 246], "ζ = 1/2": [46, 53, 90, 101, 122, 145, 168, 176, 198, 212, 253, 256]}, "(0, 0, ζ)": {"ζ = 0": [0, 0, 0, 103, 103, 105, 105, 154, 154, 193, 263, 274], "ζ = 3/8*": [14, 14, 22, 94, 94, 115, 115, 153, 153, 191, 263, 275], "ζ = 3/4*": [25, 25, 41, 86, 86, 124, 124, 150, 150, 187, 263, 276], "ζ = 9/8*": [33, 33, 54, 81, 81, 132, 132, 145, 145, 183, 263, 278], "ζ = 3/2": [36, 36, 59, 79, 79, 139, 139, 140, 140, 181, 263, 278]}}, "density_of_states": {"bin_width_cm-1": 20, "percent_of_modes": [0, 2, 12, 5, 8, 5, 7, 15, 11, 8, 6, 4, 15, 2]}, "mean_frequency_cm-1": 151, "mean_frequency_by_element_cm-1": {"Na": 145, "Tl": 74, "S": 193}, "debye_temperature_of_the_mean_frequency_K": 290, "widest_gap_cm-1": 0, "zero_point_energy_meV_per_atom": 28.1, "vibrational_free_energy_meV_per_atom": {"50 K": 27, "100 K": 22, "200 K": 0, "298 K": -33, "600 K": -177, "1000 K": -429}, "vibrational_entropy_J_per_K_mol_atoms": {"50 K": 5.1, "100 K": 13.8, "200 K": 27.6, "298 K": 36.8, "600 K": 53.8, "1000 K": 66.4}, "isochoric_heat_capacity_J_per_K_mol_atoms": {"50 K": 8.5, "100 K": 16.8, "200 K": 22.3, "298 K": 23.7, "600 K": 24.6, "1000 K": 24.8}, "isochoric_specific_heat_at_298_K_J_per_g_K": 0.325, "mean_on_site_force_constant_N_per_m": {"Na": 30, "Tl": 92, "S": 76}, "rms_displacement_along_one_axis_at_298_K_Å": {"Na": 0.14, "Tl": 0.111, "S": 0.112}, "rms_displacement_along_one_axis_at_0_K_Å": {"Na": 0.073, "Tl": 0.037, "S": 0.057}, "rms_displacement_by_axis_at_298_K_Å": {"Na": {"c": 0.133, "perpendicular to c": 0.144}, "Tl": {"c": 0.129, "perpendicular to c": 0.1}, "S": {"c": 0.109, "perpendicular to c": 0.113}}}, "ground_state": {"method": "r²SCAN", "program": "dft", "energy_above_hull_meV_per_atom": 6, "magnetic_order": "none"}, "notes_on_the_results": {"notes": ["The zone's boundary is listed only where a wave doubles the cell. The softest mode there has 86% of its kinetic energy on Tl and 14% on S, and moves the atoms mostly perpendicular to c. Tl moves furthest.", "The spectrum has no gap wider than 6 cm⁻¹.", "The remaining notes are on the crystal's structure and ground state.", "The crystal lies 6 meV per atom above another structure of this formula, one from Alexandria in space group Pna2_1.", "Without spin–orbit coupling, a narrow gap in r²SCAN of a compound of Sb, Te, Hg or Tl can be too wide as well as too narrow."]}, "run_times": {"this_property": ["r²SCAN single point, 19 runs: from 5 s (4 atoms, 256 k-points) to 19 s (8 atoms, 128 k-points) on 4 vCPUs (Intel Xeon), summing to 4.5 min.", "r²SCAN single point, 15 runs (16 atoms, 64 k-points): 6 to 14 s each on 16 vCPUs, summing to 2.4 min.", "r²SCAN DFPT permittivity and Born charges with their ground state (4 atoms, 256 k-points, further k-points of its own for the field's response): 33 s on 4 vCPUs (Intel Xeon).", "phonopy, phonon spectrum and thermal properties from given force constants (4 atoms): 2 s on 4 vCPUs (AMD EPYC).", "phonopy, phonon density of states from given force constants (4 atoms): 1 s on 4 vCPUs (AMD EPYC).", "phonopy, phonon dispersion from given force constants (4 atoms): 2 s on 4 vCPUs (AMD EPYC).", "Together these used 59 vCPU-minutes."]}}